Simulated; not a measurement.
{"formula": "OsO2F3", "space_group": "Pc", "property": "band gap", "method": {"name": "HSE06, without phonons or spin–orbit coupling, but for the values that name the coupling", "program": "dft", "known_error": "In our tests on 13 compounds of Ru, Rh or Os without moments, to which it gave under 2.3 eV, HSE06's gap was always wider than the measured one, by 0.35 eV on average."}, "notes": ["The change that spin–orbit coupling makes to the gap is from HSE06 made self-consistent with it.", "Coordinates of k are in the reciprocal axes of the conventional cell."], "values": {"band_gap_eV": 2.35, "gap_type": "direct", "valence_top_at": "zone-boundary point k = (0.5, 0, 0)", "conduction_bottom_at": "zone-boundary point k = (0.5, 0, 0)", "least_direct_gap_eV": 2.35, "band_gap_with_spin_orbit_eV": 2.35, "least_direct_gap_with_spin_orbit_eV": 2.35}, "structure": {"cell": {"a": 5.317, "b": 4.922, "c": 11.917, "beta": 99.42}, "sites": [["Os", "2a", 0, 0.0072, 0], ["Os", "2a", 0.3797, 0.4727, 0.7201], ["O", "2a", 0.4343, 0.3591, 0.3444], ["O", "2a", 0.516, 0.1682, 0.7511], ["O", "2a", 0.5797, 0.3777, 0.1429], ["O", "2a", 0.7659, 0.1248, 0.5572], ["F", "2a", 0.0482, 0.3608, 0.733], ["F", "2a", 0.1318, 0.1994, 0.1479], ["F", "2a", 0.2199, 0.3177, 0.5517], ["F", "2a", 0.3094, 0.1308, 0.9648], ["F", "2a", 0.8462, 0.3283, 0.9403], ["F", "2a", 0.9332, 0.1431, 0.3546]], "relaxed_in": "r²SCAN+rVV10", "starting_structure": "a measured one from the Crystallography Open Database"}, "ground_state": {"method": "r²SCAN+rVV10", "program": "dft", "energy_above_hull_meV_per_atom": 22, "band_gap_eV": 0.97, "band_gap_with_spin_orbit_eV": 0.95, "magnetic_order": "none"}, "notes_on_the_results": {"notes": ["The remaining notes are on the crystal's structure and ground state.", "Its volume ends 5% smaller than in the measured structure from which it began. The calculation leaves out thermal and zero-point expansion."]}, "run_times": {"this_property": ["HSE06 single point with band energies, 2 runs (24 atoms): 23 s (18 k-points, bands at 2 k-points) and 70 s (50 k-points, bands at 10 k-points) on 16 vCPUs (AMD EPYC).", "HSE06+SOC single point with band energies (24 atoms, 18 k-points, bands at 2 k-points): 2.1 min on 32 vCPUs (AMD EPYC).", "Together these used 93 vCPU-minutes."]}}